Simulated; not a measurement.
{"formula": "NiVTe4", "space_group": "C2/m", "property": "electric field gradients and quadrupole couplings", "method": {"name": "r²SCAN+rVV10", "program": "our DFT code", "known_error": "In our tests on 74 crystals, none a known magnet or with a U, 83 quadrupole couplings lay typically 10% from the measured ones, but small ones can be far off, and in four salts with nearly degenerate d orbitals Fe's Mössbauer splittings were mostly 1.6 to 3 times too large."}, "notes": ["The gradients are for atoms at rest. Vzz is the tensor's principal value of largest size. A coupling is the size of eQVzz/h, for the isotope's tabulated quadrupole moment Q (Stone, IAEA, INDC(NDS)-0833, 2021). A site's number counts its element's sites in the structure's order.", "Spin–orbit coupling is left out, which can move the gradients at and beside Te. In our tests it moved some heavy elements' by next to nothing, and Bi's in Bi₂Se₃ by over half.", "The gradient at Ni is less sure than the known error says. In our repeats of gradients over 0.3 × 10²¹ V/m² that passed our other checks, our DFT code's and VASP's sizes differed by over a quarter at 17 of 48 sites of Ni and 12 of 44 of Ir, against 4% of all others.", "The gradients are those of the magnetic state, whose order, uneven filling of the orbitals or slight distortion can give a site a gradient or an asymmetry that the structure's symmetry forbids. Where it makes a site's atoms differ, the largest is given. An NQR line leaves out the hyperfine field of that order, which would split it.", "The remaining notes are on the crystal's structure and ground state.", "r²SCAN+rVV10 can give a metal moments that are too large, or that the real one lacks, and can choose the wrong order."], "caution": "Some of these results are doubtful; see the notes after them.", "structure": {"cell": {"a": 13.456, "b": 3.717, "c": 6.79, "beta": 117.93}, "sites": [["Ni", "2a", 0, 0, 0], ["V", "2d", 0, 0.5, 0.5], ["Te", "4i", 0.1263, 0, 0.8005], ["Te", "4i", 0.3815, 0, 0.7316]], "relaxed_in": "r²SCAN+rVV10", "starting_structure": "a calculated one from the Alexandria database"}, "values": {"sites": {"Ni": {"Vzz_1e21_V_per_m2": 1.41, "asymmetry": 0.82, "isotope": "61Ni", "quadrupole_coupling_size_MHz": 5.53, "highest_NQR_line_MHz": 3.06}, "V": {"Vzz_1e21_V_per_m2": -4.37, "asymmetry": 0.77, "Vzz_axis": "towards a neighbouring Te", "isotope": "51V", "quadrupole_coupling_size_MHz": 5.49, "highest_NQR_line_MHz": 1.1}, "Te1": {"Vzz_1e21_V_per_m2": 27.7, "asymmetry": 0.47}, "Te2": {"Vzz_1e21_V_per_m2": -28.9, "asymmetry": 0.06}}}, "ground_state": {"method": "r²SCAN+rVV10", "program": "our DFT code", "energy_above_hull_meV_per_atom": 96, "magnetic_order": "antiferromagnetic"}, "notes_on_the_results": {"notes": ["By Löwdin's projections, V's d orbitals hold 3.89 electrons, and dxy + dx²−y² − (dxz + dyz)/2 − dz² is −0.26, with z along the axis of Vzz. These counts move charge from anions to cations, so they compare only between sites with like neighbours, and to about 0.03 electron. A positive imbalance makes Vzz more positive, but uneven p orbitals, which aren't counted, often outweigh it.", "At Ni, Te1 and Te2, a coarser mesh of k-points may change the gradient by up to a quarter, or by 0.04 × 10²¹ V/m² where it is small.", "Where the asymmetry is near 1, Vzz's sign and axis say little."]}, "run_times": {"this_property": ["Our DFT code, r²SCAN+rVV10 single point with electric field gradients, 2 runs (12 atoms, spin-polarised): 47 s (400 k-points) and 66 s (735 k-points) on 16 vCPUs (AMD EPYC).", "Our DFT code, r²SCAN+rVV10 single point (12 atoms, 384 k-points, spin-polarised): 62 s on 16 vCPUs (AMD EPYC).", "Together these used 47 vCPU-minutes."]}}